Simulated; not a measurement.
{"formula": "C13H12ClNO2", "space_group": "P-1", "property": "effective masses", "method": {"name": "r²SCAN+rVV10 without spin–orbit coupling or phonons, as the bare bands' conductivity masses, averaged over each edge's carriers at 300 K", "program": "The DFT code and BoltzTraP2 26.3.1"}, "notes": ["A carrier's mass is the harmonic mean over directions.", "The distance to the next band is the least at one k-point, among the states within 0.1 eV of the edge.", "A density-of-states mass gives the effective density of states at 300 K, and can lie under the conductivity mass where a band isn't parabolic.", "Values are capped at 50 mₑ. A heavier mass is only rough, and the interpolation's noise can make it far too light.", "Coordinates of k are in the reciprocal axes of the conventional cell.", "The remaining notes are on the crystal's structure and ground state.", "In a crystal of molecules, the gap in r²SCAN+rVV10 was typically 35 to 45% narrower than by G₀W₀ in our tests."], "structure": {"cell": {"a": 5.925, "b": 7.167, "c": 13.072, "alpha": 96.8, "beta": 90.3, "gamma": 95.97}, "sites": [["C", "2i", 0.0217, 0.3499, 0.2151], ["C", "2i", 0.0828, 0.295, 0.0321], ["C", "2i", 0.0878, 0.8652, 0.1609], ["C", "2i", 0.1099, 0.4077, 0.3222], ["C", "2i", 0.1378, 0.2232, 0.8484], ["C", "2i", 0.1451, 0.791, 0.9793], ["C", "2i", 0.1612, 0.3672, 0.1322], ["C", "2i", 0.2038, 0.7324, 0.8067], ["C", "2i", 0.2202, 0.3007, 0.9444], ["C", "2i", 0.227, 0.8726, 0.0776], ["C", "2i", 0.2461, 0.8697, 0.4472], ["C", "2i", 0.2795, 0.2296, 0.7542], ["C", "2i", 0.2967, 0.6668, 0.4338], ["H", "2i", 0.0645, 0.8776, 0.4382], ["H", "2i", 0.15, 0.9307, 0.2362], ["H", "2i", 0.2282, 0.3363, 0.708], ["H", "2i", 0.2121, 0.5869, 0.4909], ["H", "2i", 0.2564, 0.0945, 0.7051], ["H", "2i", 0.2968, 0.9343, 0.5247], ["H", "2i", 0.3348, 0.4307, 0.1445], ["H", "2i", 0.3362, 0.9514, 0.3918], ["H", "2i", 0.3947, 0.3641, 0.9544], ["H", "2i", 0.3974, 0.9453, 0.0849], ["H", "2i", 0.4596, 0.2638, 0.7734], ["H", "2i", 0.4785, 0.6521, 0.4361], ["O", "2i", 0.0929, 0.3058, 0.39], ["O", "2i", 0.2109, 0.5844, 0.332], ["N", "2i", 0.2857, 0.7977, 0.8974], ["Cl", "2i", 0.3973, 0.7377, 0.7058]], "relaxed_in": "r²SCAN+rVV10", "starting_structure": "a measured one from the Crystallography Open Database"}, "values": {"electron_mass_mₑ": 7.4, "electron_masses_by_direction_mₑ": {"at 6° from a": 3.6, "at 9° from the normal to the ac plane": 7.7, "normal to the ab plane": "over 50"}, "electron_density_of_states_mass_mₑ": 6.3, "effective_density_of_conduction_states_at_300_K_per_cm3": 4e+20, "conduction_bottom_at": "zone-boundary point k = (0.5, 0, 0)", "distance_to_the_next_conduction_band_eV": 0.0, "hole_mass_mₑ": 29, "hole_masses_by_direction_mₑ": {"along a": 10, "at 7° from b": "over 50", "normal to the ab plane": "over 50"}, "hole_density_of_states_mass_mₑ": 13, "effective_density_of_valence_states_at_300_K_per_cm3": 1.2e+21, "valence_top_at": "near k = (0.51, −0.24, 0.41)", "distance_to_the_next_valence_band_eV": 0.21}, "ground_state": {"method": "r²SCAN+rVV10", "program": "dft", "energy_above_hull_meV_per_atom": 226, "magnetic_order": "none"}, "notes_on_the_results": {"notes": ["The conduction band comes within 0.02 eV of its bottom at the zone-boundary point k = (0.5, 0, −0.5) too.", "Electrons, whose edge lies at the zone-boundary point k = (0.5, 0, 0): 3.65 mₑ at 6° from a, 7.72 at 9° from the normal to the ac plane and 1200 normal to the ab plane, with a harmonic mean of 7.42. Their band comes within 0.02 eV of that edge at the zone-boundary point k = (0.5, 0, −0.5), where the gap counts as direct. Their density-of-states mass, with all bands and valleys, is 6.30 mₑ. At the edge's own wavevector, the next band lies 0.20 eV higher. Among the states within 0.1 eV of the edge, that vertical distance falls to zero.", "The valence band comes within 0.02 eV of its top at the zone-boundary point k = (0.5, 0, −0.5) too.", "Holes, whose edge lies at a point near k = (0.51, −0.24, 0.41): 10.2 mₑ along a, 200 at 7° from b and 4700 normal to the ab plane, with a harmonic mean of 29.1. Their band comes within 0.02 eV of that edge at the zone-boundary point k = (0.5, 0, −0.5), where the gap counts as direct. Their density-of-states mass, with all bands and valleys, is 13.1 mₑ. At the edge's own wavevector, the next band lies 0.25 eV lower. Among the states within 0.1 eV of the edge, that vertical distance falls to about 0.21 eV.", "The remaining notes are on the crystal's structure and ground state.", "Its volume ends 6% smaller than in the measured structure from which it began. The calculation leaves out thermal and zero-point expansion."], "on_the_method": {"known_error": "We have no test on crystals of molecules or on bands as narrow as its electrons' and holes', whose masses depend strongly on the functional, and whose real carriers often hop as small polarons."}}, "run_times": {"this_property": ["r²SCAN+rVV10 single point with band energies, 5 runs (58 atoms, 18 k-points): from 4 s (bands at 1 k-point) to 47 s (bands at 320 k-points) on 16 vCPUs, summing to 1.8 min.", "BoltzTraP2, band interpolation and Boltzmann transport (58 atoms, 5 bands, 182 irreducible k-points): 4 s on 4 vCPUs (AMD EPYC).", "Together these used 29 vCPU-minutes."]}}